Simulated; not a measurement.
{"formula": "SiC", "space_group": "P6_3mc", "property": "point defect", "of": {"defect": "B on Si's site", "site": ["Si", "2b", "1/3", "2/3", 0.0625]}, "method": {"name": "HSE06 supercell at one k-point, with the atoms held where r²SCAN left them after a search in PBEsol, and corrected for its size", "program": "VASP 6.6.1, with our DFT code for the band gap and the permittivities, and pydefect 0.10.1 for the correction", "known_error": "Only two deep acceptors' levels were checked, which were 0.06 and 0.13 eV deeper than measured."}, "notes": ["Only the nearest neighbours are listed, so longer bonds may be left out.", "The remaining notes are on the crystal's structure and ground state.", "The gap in r²SCAN is typically 20 to 30% too narrow, by our tests."], "caution": "Some of these results are doubtful; see the notes after them.", "structure": {"cell": {"a": 3.078, "c": 40.289}, "sites": [["Si", "2a", 0, 0, 0], ["Si", "2a", 0, 0, 0.125], ["Si", "2a", 0, 0, 0.2501], ["Si", "2b", "1/3", "2/3", 0.0625], ["Si", "2b", "1/3", "2/3", 0.3125], ["Si", "2b", "1/3", "2/3", 0.4376], ["Si", "2b", "1/3", "2/3", 0.6876], ["Si", "2b", "1/3", "2/3", 0.8751], ["C", "2a", 0, 0, 0.0469], ["C", "2a", 0, 0, 0.1719], ["C", "2a", 0, 0, 0.297], ["C", "2b", "1/3", "2/3", 0.1095], ["C", "2b", "1/3", "2/3", 0.3594], ["C", "2b", "1/3", "2/3", 0.4844], ["C", "2b", "1/3", "2/3", 0.7346], ["C", "2b", "1/3", "2/3", 0.9221]], "relaxed_in": "r²SCAN", "starting_structure": "a calculated one from the Materials Project"}, "values": {"host_band_gap_eV": 2.87, "stable_charges": [0, -1], "transition_levels": [{"charges": "0/-1", "above_valence_band_eV": 0.27, "below_conduction_band_eV": 2.6}]}, "measured": ["Measured on SiC (6H, P63mc): defect level above the valence band 723 meV (for B, acceptor, cubic site, photoluminescence).", "Measured on SiC (6H, P63mc): defect level above the valence band 0.73 eV (for B, acceptor, optical ionisation).", "Measured on SiC (phase not stated): defect level above the valence band 0.7 eV (for B, acceptor, optical activation energy, approximate).", "Measured on SiC (6H, P63mc): defect level above the valence band 390 meV (for B, 300 K, acceptor).", "Measured on SiC (6H, P63mc): defect level above the valence band 0.4 eV (for B, acceptor, photocapacitance).", "Measured on SiC (4H, P63mc): defect level above the valence band 0.29 eV (single crystal, for B, acceptor, matched to 4.3 um infrared absorption peak)."], "ground_state": {"method": "r²SCAN", "program": "our DFT code", "energy_above_hull_meV_per_atom": 0, "magnetic_order": "none"}, "notes_on_the_results": {"notes": ["Charges from +1 to −1 were calculated, in a supercell of 288 atoms whose images lie 9.2 Å apart. There, at one mean-value k-point, away from Γ, VASP relaxed ten defect structures with PBEsol, and then, with r²SCAN, the best at each charge that the defect held. A relaxation stops, often at its first step in the second functional, once it is predicted to gain under 4 meV more in the first or 8 meV in the second, and that gain is counted. One that runs out of steps may have up to 50 meV left. The size correction (after Kumagai and Oba) uses a static permittivity of 9.8 to 10.3 by axis. Of three sites it is on the one that is lowest at a charge of −1, by 0.04 and 0.06 eV in PBEsol. Its other charges were started only there, and on another site its levels may differ. Of the eight sites that Si has, only three were calculated.", "VASP then ran HSE06 on three of the defect's structures and on the perfect cell, with the atoms held. Those are the states that were stable in r²SCAN or might become so, and the hybrid hasn't tested any other charge. The valence-band top is the perfect cell's highest level, moved by r²SCAN's step from its k-point to the true top, and the gap of 2.9 eV is HSE06's by our DFT code.", "As the Fermi level rises through the gap, the defect's charge goes from 0 to −1. (0/−1) lies 0.27 eV above the valence-band top and 2.60 eV below the conduction-band bottom. No positive state was found to be stable in the gap (though +1 misses by under 0.01 eV).", "Counting from the valence-band top, the study from r²SCAN's energies, in the same gap, has (0/−1) at 0.60 eV. Not all of that study's levels are settled.", "At a charge of −1, it has 4 C at 1.77 Å, where Si had 4 C at 1.89 Å. At a charge of 0, with one unpaired electron and 34% of the atoms' spin on four C, it has 4 C at 1.75 to 1.81 Å, where Si had 4 C at 1.89 Å.", "HSE06 often makes so wide a gap too narrow, by a few tenths of an eV or, in the widest, by over 2 eV, so levels may lie further from one edge or both than is given, and one just inside the true gap may be missed.", "The remaining notes are on the crystal's structure and ground state.", "One structure of this formula that might lie lower, SiC (a second form in space group R3m, with 98 atoms in its primitive cell), went uncalculated, so the energy above the hull may be too low."]}, "run_times": {"this_property": ["Our DFT code, r²SCAN single point (32 atoms, 64 k-points): 8 s on 4 vCPUs (AMD EPYC).", "Our DFT code, HSE06 single point (32 atoms, 64 k-points): 62 s on 16 vCPUs (AMD EPYC).", "Our DFT code, r²SCAN single point with band energies (32 atoms, 100 k-points, bands at 4 k-points): 11 s on 4 vCPUs (AMD EPYC).", "Our DFT code, r²SCAN DFPT Γ-point phonons, permittivity and Born charges with their ground state (32 atoms, 64 k-points, further k-points of its own for the field's response): 94 s on 16 vCPUs (AMD EPYC).", "pydefect, finite-size charge corrections, 13 runs: 3 to 13 s each on 4 vCPUs, summing to 77 s.", "Its runs, timed or not, include those on the perfect crystal, and the semilocal search for the defect's structures."]}}